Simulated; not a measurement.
{"material": "amorphous Al₀.₈La₀.₂O₁.₅ on GaN", "family": "amorphous insulators on GaN and silicon carbide", "design": {"channel": "GaN", "host": "Al", "guest": "La", "share": 0.2, "nitrogen": 0}, "what": "one periodic stack of amorphous Al₀.₈La₀.₂O₁.₅ and GaN(0001), with two interfaces", "formula": "Al40Ga120La10H18N120O84", "method": "Quenched from the melt with the learned potential PET-MAD, and partly relaxed in r²SCAN with the channel's inner planes held. The barriers use this stack's line-up, HSE06 edges for the channel, and dielectric-dependent PBE0 edges for the vibrating glass. The channel is two mirrored halves, whose backs are capped with hydrogen and face each other across a gap.", "check_against_measurements": {"summary": "Barriers for holes were compared with 18 photoemission values from three groups, mostly of simple oxides on GaN. A change of insulator within one group's values was 0.63 eV off, against 1.03 eV for predicting no change, but among the metal oxides alone it was hardly better than predicting no change. Barriers for electrons failed the same check (1.6 eV off, no better than no change), and oxynitrides, the interface's own dipole and the other properties are unchecked.", "properties": {"barrier for holes": {"bar": "missed, with an error in a change of 0.63 eV, where 0.5 was allowed and predicting no change gives 1.03", "least_change_taken_as_resolved": "0.65 eV"}}, "failed": {"barrier for electrons": "an error in a change of 1.63 eV, against a bar of 0.50 and 1.60 for predicting no change"}}, "known_limit": "Against 12 measured cases on GaN and SiC, ten of this method's conduction edges were within about 0.8 eV, as often high as low. MgO's was about 3 eV too low, and that of an oxide of Al and Ti 1.5 eV too high. So a change in the barrier for electrons between insulators was no better than predicting none.", "caveats": ["By our own rule, a cell is partly crystallised if its cations' strongest Bragg peak is over half a perfect crystal's. Glassy ones have 0.15 to 0.4 of it, and some lie between.", "The hybrid's gaps of these glasses can miss those of real films by about 2 eV either way. Silica's is 9.9 eV against a measured 8.9 (Afanas'ev and Stesmans, 2000), and MgO's barriers on GaN are 2.3 eV for holes and 0.1 for electrons, against a measured 1.2 and 2.8 (Supardan and colleagues, 2019)."], "against_photoemission": "This very pair wasn't compared. In the check's Al₂O₃ on GaN, the insulator's conduction edge over the channel's valence edge is 0.13 eV above the median of 3 series of measurements (whose values span 0.8 eV), and the barrier for holes is within 0.1 eV of the median of 2 series of measurements (whose values span 0.8 eV). This design may miss by another amount.", "quench_ps": 14.1, "partly_crystallised": false, "strongest_bragg_peak_of_the_cations": 0.179, "barriers_ev": {"electrons": 2.087, "holes": 1.483}, "r2scan_gap_at_one_k_point_ev": 2.395, "largest_force_left_ev_angstrom": 0.056, "structure_from_learned_potential": {"lattice_angstrom": [[9.567, 5.524, 0.0], [-9.567, 5.524, 0.0], [0.0, 0.0, 47.188]], "sites_fractional": [["Ga", 0.003, 0.5004, 0.5949], ["Ga", 0.1711, 0.833, 0.5936], ["Ga", 0.0049, 0.0046, 0.5946], ["Ga", 0.1694, 0.3387, 0.5943], ["Ga", 0.3373, 0.6649, 0.5927], ["Ga", 0.3376, 0.1728, 0.5937], ["Ga", 0.5136, 0.5055, 0.594], ["Ga", 0.6767, 0.8322, 0.5941], ["Ga", 0.5052, 0.9993, 0.5921], ["Ga", 0.6663, 0.3281, 0.5966], ["Ga", 0.8393, 0.6648, 0.5983], ["Ga", 0.8342, 0.1659, 0.594], ["N", 0.17, 0.6661, 0.5797], ["N", 0.3358, 0.0036, 0.5812], ["N", 0.1695, 0.1707, 0.581], ["N", 0.3413, 0.4996, 0.5813], ["N", 0.5074, 0.83, 0.5805], ["N", 0.5053, 0.3349, 0.5806], ["N", 0.678, 0.6686, 0.5805], ["N", 0.8385, 0.0012, 0.5803], ["N", 0.6695, 0.1678, 0.5803], ["N", 0.8333, 0.4972, 0.5828], ["N", 0.0029, 0.8347, 0.5828], ["N", 0.0015, 0.3338, 0.5811], ["Ga", 0.1666, 0.6662, 0.539], ["Ga", 0.3332, 0.0005, 0.5394], ["Ga", 0.1667, 0.1671, 0.5395], ["Ga", 0.3347, 0.4996, 0.5395], ["Ga", 0.5014, 0.8325, 0.5392], ["Ga", 0.5013, 0.3336, 0.5396], ["Ga", 0.6687, 0.6671, 0.5396], ["Ga", 0.8339, 0.0001, 0.5394], ["Ga", 0.6675, 0.1678, 0.5393], ["Ga", 0.8328, 0.4997, 0.5407], ["Ga", 0.9993, 0.8329, 0.5404], ["Ga", 1.0, 0.3335, 0.5396], ["N", 0.0, 0.5, 0.526], ["N", 0.1667, 0.8333, 0.526], ["N", 0.0, 0.0, 0.526], ["N", 0.1667, 0.3333, 0.526], ["N", 0.3333, 0.6667, 0.526], ["N", 0.3333, 0.1667, 0.526], ["N", 0.5, 0.5, 0.526], ["N", 0.6667, 0.8333, 0.526], ["N", 0.5, 0.0, 0.526], ["N", 0.6667, 0.3333, 0.526], ["N", 0.8333, 0.6667, 0.526], ["N", 0.8333, 0.1667, 0.526], ["Ga", 0.0, 0.5, 0.4845], ["Ga", 0.1667, 0.8333, 0.4845], ["Ga", 0.0, 0.0, 0.4845], ["Ga", 0.1667, 0.3333, 0.4845], ["Ga", 0.3333, 0.6667, 0.4845], ["Ga", 0.3333, 0.1667, 0.4845], ["Ga", 0.5, 0.5, 0.4845], ["Ga", 0.6667, 0.8333, 0.4845], ["Ga", 0.5, 0.0, 0.4845], ["Ga", 0.6667, 0.3333, 0.4845], ["Ga", 0.8333, 0.6667, 0.4845], ["Ga", 0.8333, 0.1667, 0.4845], ["N", 0.1667, 0.6667, 0.4709], ["N", 0.3333, 1.0, 0.4709], ["N", 0.1667, 0.1667, 0.4709], ["N", 0.3333, 0.5, 0.4709], ["N", 0.5, 0.8333, 0.4709], ["N", 0.5, 0.3333, 0.4709], ["N", 0.6667, 0.6667, 0.4709], ["N", 0.8333, 1.0, 0.4709], ["N", 0.6667, 0.1667, 0.4709], ["N", 0.8333, 0.5, 0.4709], ["N", 0.0, 0.8333, 0.4709], ["N", 1.0, 0.3333, 0.4709], ["Ga", 0.1667, 0.6667, 0.4295], ["Ga", 0.3333, 1.0, 0.4295], ["Ga", 0.1667, 0.1667, 0.4295], ["Ga", 0.3333, 0.5, 0.4295], ["Ga", 0.5, 0.8333, 0.4295], ["Ga", 0.5, 0.3333, 0.4295], ["Ga", 0.6667, 0.6667, 0.4295], ["Ga", 0.8333, 1.0, 0.4295], ["Ga", 0.6667, 0.1667, 0.4295], ["Ga", 0.8333, 0.5, 0.4295], ["Ga", 0.0, 0.8333, 0.4295], ["Ga", 1.0, 0.3333, 0.4295], ["N", 0.0, 0.5, 0.4159], ["N", 0.1667, 0.8333, 0.4159], ["N", 0.0, 0.0, 0.4159], ["N", 0.1667, 0.3333, 0.4159], ["N", 0.3333, 0.6667, 0.4159], ["N", 0.3333, 0.1667, 0.4159], ["N", 0.5, 0.5, 0.4159], ["N", 0.6667, 0.8333, 0.4159], ["N", 0.5, 0.0, 0.4159], ["N", 0.6667, 0.3333, 0.4159], ["N", 0.8333, 0.6667, 0.4159], ["N", 0.8333, 0.1667, 0.4159], ["Ga", 0.0, 0.5, 0.3744], ["Ga", 0.1667, 0.8333, 0.3744], ["Ga", 0.0, 0.0, 0.3744], ["Ga", 0.1667, 0.3333, 0.3744], ["Ga", 0.3333, 0.6667, 0.3744], ["Ga", 0.3333, 0.1667, 0.3744], ["Ga", 0.5, 0.5, 0.3744], ["Ga", 0.6667, 0.8333, 0.3744], ["Ga", 0.5, 0.0, 0.3744], ["Ga", 0.6667, 0.3333, 0.3744], ["Ga", 0.8333, 0.6667, 0.3744], ["Ga", 0.8333, 0.1667, 0.3744], ["N", 0.1667, 0.6667, 0.3609], ["N", 0.3333, 1.0, 0.3609], ["N", 0.1667, 0.1667, 0.3609], ["N", 0.3333, 0.5, 0.3609], ["N", 0.5, 0.8333, 0.3609], ["N", 0.5, 0.3333, 0.3609], ["N", 0.6667, 0.6667, 0.3609], ["N", 0.8333, 1.0, 0.3609], ["N", 0.6667, 0.1667, 0.3609], ["N", 0.8333, 0.5, 0.3609], ["N", 0.0, 0.8333, 0.3609], ["N", 1.0, 0.3333, 0.3609], ["H", 0.3333, 1.0, 0.3393], ["H", 0.1667, 0.1667, 0.3393], ["H", 0.3333, 0.5, 0.3393], ["H", 0.5, 0.8333, 0.3393], ["H", 0.6667, 0.6667, 0.3393], ["H", 0.6667, 0.1667, 0.3393], ["H", 0.8333, 0.5, 0.3393], ["H", 0.0, 0.8333, 0.3393], ["H", 1.0, 0.3333, 0.3393], ["Ga", 0.9899, 0.4912, 0.9985], ["Ga", 0.1639, 0.8294, 0.0018], ["Ga", 0.9939, 0.9958, 0.9991], ["Ga", 0.1607, 0.3286, 0.0024], ["Ga", 0.325, 0.6619, 0.9991], ["Ga", 0.3291, 0.1623, 0.9996], ["Ga", 0.4943, 0.498, 0.0022], ["Ga", 0.6627, 0.83, 1.0], ["Ga", 0.4961, 0.9973, 0.0027], ["Ga", 0.6596, 0.3332, 0.0005], ["Ga", 0.8284, 0.6639, 0.9992], ["Ga", 0.8263, 0.1629, 0.0004], ["N", 0.1571, 0.6577, 0.0131], ["N", 0.3299, 0.9981, 0.0147], ["N", 0.1617, 0.1601, 0.0133], ["N", 0.3275, 0.4983, 0.0147], ["N", 0.4928, 0.8271, 0.0136], ["N", 0.4926, 0.3292, 0.0138], ["N", 0.6638, 0.6647, 0.0137], ["N", 0.8308, 0.9992, 0.0136], ["N", 0.6621, 0.1666, 0.0143], ["N", 0.8292, 0.4993, 0.0134], ["N", 0.9957, 0.8302, 0.0129], ["N", 0.9926, 0.3286, 0.0135], ["Ga", 0.1655, 0.6647, 0.0547], ["Ga", 0.3331, 0.0002, 0.0556], ["Ga", 0.1662, 0.1652, 0.0549], ["Ga", 0.3329, 0.5005, 0.0555], ["Ga", 0.4989, 0.8317, 0.055], ["Ga", 0.4991, 0.3324, 0.0552], ["Ga", 0.667, 0.6669, 0.0551], ["Ga", 0.8335, 0.0003, 0.0549], ["Ga", 0.6666, 0.1672, 0.0554], ["Ga", 0.8335, 0.5005, 0.0547], ["Ga", 0.9991, 0.833, 0.0547], ["Ga", 0.9987, 0.3331, 0.0551], ["N", 0.0, 0.5, 0.0686], ["N", 0.1667, 0.8333, 0.0686], ["N", 0.0, 0.0, 0.0686], ["N", 0.1667, 0.3333, 0.0686], ["N", 0.3333, 0.6667, 0.0686], ["N", 0.3333, 0.1667, 0.0686], ["N", 0.5, 0.5, 0.0686], ["N", 0.6667, 0.8333, 0.0686], ["N", 0.5, 0.0, 0.0686], ["N", 0.6667, 0.3333, 0.0686], ["N", 0.8333, 0.6667, 0.0686], ["N", 0.8333, 0.1667, 0.0686], ["Ga", 0.0, 0.5, 0.1101], ["Ga", 0.1667, 0.8333, 0.1101], ["Ga", 0.0, 0.0, 0.1101], ["Ga", 0.1667, 0.3333, 0.1101], ["Ga", 0.3333, 0.6667, 0.1101], ["Ga", 0.3333, 0.1667, 0.1101], ["Ga", 0.5, 0.5, 0.1101], ["Ga", 0.6667, 0.8333, 0.1101], ["Ga", 0.5, 0.0, 0.1101], ["Ga", 0.6667, 0.3333, 0.1101], ["Ga", 0.8333, 0.6667, 0.1101], ["Ga", 0.8333, 0.1667, 0.1101], ["N", 0.1667, 0.6667, 0.1236], ["N", 0.3333, 1.0, 0.1236], ["N", 0.1667, 0.1667, 0.1236], ["N", 0.3333, 0.5, 0.1236], ["N", 0.5, 0.8333, 0.1236], ["N", 0.5, 0.3333, 0.1236], ["N", 0.6667, 0.6667, 0.1236], ["N", 0.8333, 1.0, 0.1236], ["N", 0.6667, 0.1667, 0.1236], ["N", 0.8333, 0.5, 0.1236], ["N", 0.0, 0.8333, 0.1236], ["N", 1.0, 0.3333, 0.1236], ["Ga", 0.1667, 0.6667, 0.1651], ["Ga", 0.3333, 1.0, 0.1651], ["Ga", 0.1667, 0.1667, 0.1651], ["Ga", 0.3333, 0.5, 0.1651], ["Ga", 0.5, 0.8333, 0.1651], ["Ga", 0.5, 0.3333, 0.1651], ["Ga", 0.6667, 0.6667, 0.1651], ["Ga", 0.8333, 1.0, 0.1651], ["Ga", 0.6667, 0.1667, 0.1651], ["Ga", 0.8333, 0.5, 0.1651], ["Ga", 0.0, 0.8333, 0.1651], ["Ga", 1.0, 0.3333, 0.1651], ["N", 0.0, 0.5, 0.1787], ["N", 0.1667, 0.8333, 0.1787], ["N", 0.0, 0.0, 0.1787], ["N", 0.1667, 0.3333, 0.1787], ["N", 0.3333, 0.6667, 0.1787], ["N", 0.3333, 0.1667, 0.1787], ["N", 0.5, 0.5, 0.1787], ["N", 0.6667, 0.8333, 0.1787], ["N", 0.5, 0.0, 0.1787], ["N", 0.6667, 0.3333, 0.1787], ["N", 0.8333, 0.6667, 0.1787], ["N", 0.8333, 0.1667, 0.1787], ["Ga", 0.0, 0.5, 0.2202], ["Ga", 0.1667, 0.8333, 0.2202], ["Ga", 0.0, 0.0, 0.2202], ["Ga", 0.1667, 0.3333, 0.2202], ["Ga", 0.3333, 0.6667, 0.2202], ["Ga", 0.3333, 0.1667, 0.2202], ["Ga", 0.5, 0.5, 0.2202], ["Ga", 0.6667, 0.8333, 0.2202], ["Ga", 0.5, 0.0, 0.2202], ["Ga", 0.6667, 0.3333, 0.2202], ["Ga", 0.8333, 0.6667, 0.2202], ["Ga", 0.8333, 0.1667, 0.2202], ["N", 0.1667, 0.6667, 0.2337], ["N", 0.3333, 1.0, 0.2337], ["N", 0.1667, 0.1667, 0.2337], ["N", 0.3333, 0.5, 0.2337], ["N", 0.5, 0.8333, 0.2337], ["N", 0.5, 0.3333, 0.2337], ["N", 0.6667, 0.6667, 0.2337], ["N", 0.8333, 1.0, 0.2337], ["N", 0.6667, 0.1667, 0.2337], ["N", 0.8333, 0.5, 0.2337], ["N", 0.0, 0.8333, 0.2337], ["N", 1.0, 0.3333, 0.2337], ["H", 0.3333, 1.0, 0.2553], ["H", 0.1667, 0.1667, 0.2553], ["H", 0.3333, 0.5, 0.2553], ["H", 0.5, 0.8333, 0.2553], ["H", 0.6667, 0.6667, 0.2553], ["H", 0.6667, 0.1667, 0.2553], ["H", 0.8333, 0.5, 0.2553], ["H", 0.0, 0.8333, 0.2553], ["H", 1.0, 0.3333, 0.2553], ["O", 0.5125, 0.7951, 0.7624], ["O", 0.1735, 0.3301, 0.9638], ["O", 0.5169, 0.086, 0.7658], ["O", 0.2, 0.8352, 0.9637], ["O", 0.2461, 0.5356, 0.7436], ["O", 0.1972, 0.1956, 0.6832], ["O", 0.8537, 0.7565, 0.8505], ["Al", 0.9615, 0.8218, 0.7084], ["Al", 0.3615, 0.559, 0.8931], ["O", 0.9806, 0.7429, 0.7417], ["Al", 0.3194, 0.4834, 0.9507], ["O", 0.3069, 0.4134, 0.916], ["Al", 0.793, 0.3159, 0.9463], ["O", 0.0758, 0.7758, 0.8676], ["O", 0.7832, 0.2519, 0.7505], ["O", 0.0187, 0.0543, 0.6343], ["Al", 0.9794, 0.7339, 0.8285], ["O", 0.8426, 0.6923, 0.7987], ["O", 0.2153, 0.73, 0.7263], ["Al", 0.5684, 0.1366, 0.801], ["Al", 0.2882, 0.9368, 0.8333], ["Al", 0.8152, 0.6542, 0.7609], ["Al", 0.1777, 0.514, 0.6513], ["Al", 0.2254, 0.1154, 0.7109], ["O", 0.7389, 0.8297, 0.6317], ["La", 0.633, 0.8158, 0.7102], ["O", 0.6609, 0.328, 0.8067], ["La", 0.5252, 0.0278, 0.8763], ["O", 0.2314, 0.6078, 0.8952], ["O", 0.2017, 0.708, 0.7795], ["O", 0.6193, 0.2858, 0.6351], ["O", 0.805, 0.7567, 0.6893], ["O", 0.7714, 0.9955, 0.679], ["O", 0.1799, 0.81, 0.6325], ["Al", 0.7219, 0.9695, 0.8338], ["Al", 0.1802, 0.9384, 0.8888], ["Al", 0.9071, 0.8321, 0.9395], ["Al", 0.1703, 0.5587, 0.7103], ["Al", 0.8101, 0.4136, 0.7359], ["O", 0.4636, 0.4962, 0.7256], ["O", 0.6248, 0.9567, 0.9137], ["O", 0.3535, 0.8331, 0.8456], ["La", 0.2619, 0.9688, 0.7668], ["O", 0.3185, 0.9544, 0.9126], ["O", 0.1305, 0.0847, 0.7808], ["Al", 0.852, 0.4344, 0.8031], ["Al", 0.4011, 0.4894, 0.8263], ["O", 0.5291, 0.6547, 0.9072], ["Al", 0.0005, 0.0602, 0.7564], ["O", 0.8874, 0.341, 0.86], ["O", 0.2968, 0.6246, 0.96], ["O", 0.4905, 0.3794, 0.6821], ["O", 0.5771, 0.5178, 0.6317], ["Al", 0.5542, 0.3601, 0.8318], ["Al", 0.5087, 0.3473, 0.6463], ["Al", 0.1758, 0.2036, 0.6479], ["O", 0.1318, 0.3395, 0.8353], ["O", 0.6031, 0.0111, 0.7139], ["O", 0.3239, 0.1317, 0.96], ["O", 0.6088, 0.3176, 0.8634], ["La", 0.1683, 0.1693, 0.9304], ["O", 0.0391, 0.9994, 0.7245], ["O", 0.353, 0.5559, 0.7971], ["O", 0.3853, 0.8793, 0.6781], ["Al", 0.8946, 0.2159, 0.7693], ["O", 0.7038, 0.4977, 0.74], ["Al", 0.0309, 0.6754, 0.653], ["O", 0.4871, 0.9627, 0.6296], ["O", 0.3617, 0.2341, 0.7349], ["O", 0.3716, 0.552, 0.8569], ["Al", 0.3401, 0.8193, 0.6441], ["O", 0.4759, 0.4962, 0.9633], ["Al", 0.709, 0.682, 0.6552], ["O", 0.6878, 0.827, 0.811], ["O", 0.3761, 0.3161, 0.8231], ["Al", 0.6562, 0.8258, 0.8989], ["Al", 0.3415, 0.9871, 0.9491], ["Al", 0.3365, 0.668, 0.77], ["O", 0.6744, 0.8601, 0.9623], ["O", 0.7877, 0.1611, 0.9607], ["O", 0.1691, 0.3545, 0.6346], ["O", 0.6377, 0.283, 0.7143], ["O", 0.0669, 0.7996, 0.6833], ["O", 0.6394, 0.0645, 0.8242], ["Al", 0.6155, 0.1377, 0.7355], ["Al", 0.5368, 0.3779, 0.7199], ["O", 0.957, 0.4604, 0.9588], ["La", 0.6279, 0.0994, 0.668], ["O", 0.1163, 0.0612, 0.8876], ["O", 0.9587, 0.5657, 0.8271], ["O", 0.8269, 0.5536, 0.8939], ["O", 0.322, 0.6578, 0.6323], ["Al", 0.7774, 0.3818, 0.8796], ["O", 0.3362, 0.2254, 0.6322], ["O", 0.8982, 0.52, 0.7699], ["O", 0.906, 0.3051, 0.8014], ["O", 0.2759, 0.9913, 0.7154], ["O", 0.4974, 0.998, 0.9624], ["O", 0.6681, 0.3532, 0.9617], ["O", 0.9013, 0.0877, 0.8358], ["O", 0.0233, 0.5156, 0.6336], ["O", 0.738, 0.2866, 0.9114], ["Al", 0.9496, 0.2656, 0.8361], ["O", 0.0462, 0.2402, 0.7529], ["O", 0.2523, 0.488, 0.6856], ["O", 0.9898, 0.9869, 0.9592], ["O", 0.8645, 0.6638, 0.6385], ["O", 0.8222, 0.6761, 0.9594], ["O", 0.7499, 0.77, 0.7528], ["O", 0.5476, 0.6514, 0.674], ["Al", 0.6476, 0.9912, 0.9493], ["La", 0.2873, 0.3659, 0.7617], ["Al", 0.6817, 0.851, 0.7742], ["Al", 0.235, 0.8367, 0.6974], ["Al", 0.843, 0.0031, 0.6464], ["La", 0.1446, 0.1282, 0.8358], ["O", 0.649, 0.8867, 0.8652], ["O", 0.3084, 0.0413, 0.8625], ["Al", 0.9084, 0.7346, 0.8855], ["La", 0.1196, 0.6542, 0.9302], ["O", 0.5871, 0.5387, 0.8284], ["O", 0.8063, 0.1284, 0.6317], ["La", 0.6343, 0.5132, 0.9291], ["O", 0.0323, 0.8205, 0.9166], ["O", 0.1423, 0.6257, 0.6757], ["O", 0.3944, 0.0729, 0.8104], ["O", 0.1295, 0.8798, 0.8153], ["Al", 0.4182, 0.4963, 0.6897], ["Al", 0.0668, 0.6387, 0.7508], ["O", 0.8004, 0.7962, 0.908], ["Al", 0.7291, 0.7028, 0.8234], ["O", 0.9887, 0.494, 0.7236], ["O", 0.8268, 0.0278, 0.7689], ["La", 0.1842, 0.5987, 0.8456]]}, "structure_after_r2scan": {"lattice_angstrom": [[9.567, 5.524, 0.0], [-9.567, 5.524, 0.0], [0.0, 0.0, 47.188]], "sites_fractional": [["Ga", 0.0035, 0.5018, 0.5948], ["Ga", 0.1718, 0.8341, 0.5937], ["Ga", 0.0057, 0.0059, 0.5945], ["Ga", 0.1699, 0.3401, 0.5944], ["Ga", 0.3379, 0.6664, 0.5929], ["Ga", 0.3384, 0.1745, 0.5937], ["Ga", 0.5143, 0.507, 0.5941], ["Ga", 0.6776, 0.8337, 0.5941], ["Ga", 0.5059, 0.0008, 0.5923], ["Ga", 0.6669, 0.3294, 0.5966], ["Ga", 0.8396, 0.6661, 0.5984], ["Ga", 0.8349, 0.1673, 0.5939], ["N", 0.171, 0.6676, 0.5796], ["N", 0.3365, 0.0051, 0.5812], ["N", 0.1703, 0.1722, 0.5809], ["N", 0.3419, 0.5011, 0.5814], ["N", 0.5081, 0.8314, 0.5805], ["N", 0.506, 0.3364, 0.5806], ["N", 0.6788, 0.67, 0.5805], ["N", 0.8394, 0.0024, 0.5802], ["N", 0.67, 0.169, 0.5804], ["N", 0.8338, 0.4987, 0.5827], ["N", 0.0036, 0.8359, 0.5827], ["N", 0.0024, 0.3351, 0.581], ["Ga", 0.1667, 0.6664, 0.5391], ["Ga", 0.3333, 0.0008, 0.5396], ["Ga", 0.1669, 0.1674, 0.5396], ["Ga", 0.3347, 0.4999, 0.5397], ["Ga", 0.5015, 0.8327, 0.5393], ["Ga", 0.5014, 0.3339, 0.5396], ["Ga", 0.6689, 0.6673, 0.5397], ["Ga", 0.834, 0.0003, 0.5394], ["Ga", 0.6675, 0.168, 0.5394], ["Ga", 0.8327, 0.4999, 0.5407], ["Ga", 0.9993, 0.833, 0.5405], ["Ga", 0.0001, 0.3337, 0.5397], ["N", 0.0, 0.5, 0.526], ["N", 0.1667, 0.8333, 0.526], ["N", 0.0, 0.0, 0.526], ["N", 0.1667, 0.3333, 0.526], ["N", 0.3333, 0.6667, 0.526], ["N", 0.3333, 0.1667, 0.526], ["N", 0.5, 0.5, 0.526], ["N", 0.6667, 0.8333, 0.526], ["N", 0.5, 0.0, 0.526], ["N", 0.6667, 0.3333, 0.526], ["N", 0.8333, 0.6667, 0.526], ["N", 0.8333, 0.1667, 0.526], ["Ga", 0.0, 0.5, 0.4845], ["Ga", 0.1667, 0.8333, 0.4845], ["Ga", 0.0, 0.0, 0.4845], ["Ga", 0.1667, 0.3333, 0.4845], ["Ga", 0.3333, 0.6667, 0.4845], ["Ga", 0.3333, 0.1667, 0.4845], ["Ga", 0.5, 0.5, 0.4845], ["Ga", 0.6667, 0.8333, 0.4845], ["Ga", 0.5, 0.0, 0.4845], ["Ga", 0.6667, 0.3333, 0.4845], ["Ga", 0.8333, 0.6667, 0.4845], ["Ga", 0.8333, 0.1667, 0.4845], ["N", 0.1667, 0.6667, 0.4709], ["N", 0.3333, 1.0, 0.4709], ["N", 0.1667, 0.1667, 0.4709], ["N", 0.3333, 0.5, 0.4709], ["N", 0.5, 0.8333, 0.4709], ["N", 0.5, 0.3333, 0.4709], ["N", 0.6667, 0.6667, 0.4709], ["N", 0.8333, 1.0, 0.4709], ["N", 0.6667, 0.1667, 0.4709], ["N", 0.8333, 0.5, 0.4709], ["N", 0.0, 0.8333, 0.4709], ["N", 1.0, 0.3333, 0.4709], ["Ga", 0.1667, 0.6667, 0.4295], ["Ga", 0.3333, 1.0, 0.4295], ["Ga", 0.1667, 0.1667, 0.4295], ["Ga", 0.3333, 0.5, 0.4295], ["Ga", 0.5, 0.8333, 0.4295], ["Ga", 0.5, 0.3333, 0.4295], ["Ga", 0.6667, 0.6667, 0.4295], ["Ga", 0.8333, 1.0, 0.4295], ["Ga", 0.6667, 0.1667, 0.4295], ["Ga", 0.8333, 0.5, 0.4295], ["Ga", 0.0, 0.8333, 0.4295], ["Ga", 1.0, 0.3333, 0.4295], ["N", 0.0, 0.5, 0.4159], ["N", 0.1667, 0.8333, 0.4159], ["N", 0.0, 0.0, 0.4159], ["N", 0.1667, 0.3333, 0.4159], ["N", 0.3333, 0.6667, 0.4159], ["N", 0.3333, 0.1667, 0.4159], ["N", 0.5, 0.5, 0.4159], ["N", 0.6667, 0.8333, 0.4159], ["N", 0.5, 0.0, 0.4159], ["N", 0.6667, 0.3333, 0.4159], ["N", 0.8333, 0.6667, 0.4159], ["N", 0.8333, 0.1667, 0.4159], ["Ga", 0.0, 0.5, 0.3744], ["Ga", 0.1667, 0.8333, 0.3744], ["Ga", 0.0, 0.0, 0.3744], ["Ga", 0.1667, 0.3333, 0.3744], ["Ga", 0.3333, 0.6667, 0.3744], ["Ga", 0.3333, 0.1667, 0.3744], ["Ga", 0.5, 0.5, 0.3744], ["Ga", 0.6667, 0.8333, 0.3744], ["Ga", 0.5, 0.0, 0.3744], ["Ga", 0.6667, 0.3333, 0.3744], ["Ga", 0.8333, 0.6667, 0.3744], ["Ga", 0.8333, 0.1667, 0.3744], ["N", 0.1667, 0.6667, 0.3609], ["N", 0.3333, 1.0, 0.3609], ["N", 0.1667, 0.1667, 0.3609], ["N", 0.3333, 0.5, 0.3609], ["N", 0.5, 0.8333, 0.3609], ["N", 0.5, 0.3333, 0.3609], ["N", 0.6667, 0.6667, 0.3609], ["N", 0.8333, 1.0, 0.3609], ["N", 0.6667, 0.1667, 0.3609], ["N", 0.8333, 0.5, 0.3609], ["N", 0.0, 0.8333, 0.3609], ["N", 1.0, 0.3333, 0.3609], ["H", 0.3333, 1.0, 0.3393], ["H", 0.1667, 0.1667, 0.3393], ["H", 0.3333, 0.5, 0.3393], ["H", 0.5, 0.8333, 0.3393], ["H", 0.6667, 0.6667, 0.3393], ["H", 0.6667, 0.1667, 0.3393], ["H", 0.8333, 0.5, 0.3393], ["H", 0.0, 0.8333, 0.3393], ["H", 1.0, 0.3333, 0.3393], ["Ga", 0.9898, 0.4924, 0.9982], ["Ga", 0.164, 0.8304, 0.0016], ["Ga", 0.9943, 0.9974, 0.999], ["Ga", 0.161, 0.3299, 0.0021], ["Ga", 0.3252, 0.663, 0.9989], ["Ga", 0.3289, 0.1635, 0.9993], ["Ga", 0.4949, 0.4994, 0.002], ["Ga", 0.6626, 0.8315, 0.9999], ["Ga", 0.4959, 0.9986, 0.0026], ["Ga", 0.6595, 0.3347, 0.0001], ["Ga", 0.829, 0.6657, 0.9991], ["Ga", 0.8261, 0.1642, 0.0002], ["N", 0.1572, 0.6587, 0.0131], ["N", 0.3299, 0.9993, 0.0146], ["N", 0.162, 0.1616, 0.0133], ["N", 0.328, 0.4995, 0.0146], ["N", 0.4926, 0.8285, 0.0136], ["N", 0.4927, 0.3303, 0.0137], ["N", 0.6643, 0.6663, 0.0137], ["N", 0.8312, 0.0008, 0.0136], ["N", 0.6621, 0.168, 0.0142], ["N", 0.8293, 0.5004, 0.0133], ["N", 0.9962, 0.8319, 0.013], ["N", 0.9927, 0.3297, 0.0133], ["Ga", 0.1654, 0.6648, 0.0546], ["Ga", 0.3331, 0.0004, 0.0555], ["Ga", 0.1662, 0.1654, 0.0548], ["Ga", 0.3329, 0.5006, 0.0554], ["Ga", 0.4988, 0.8319, 0.0549], ["Ga", 0.499, 0.3325, 0.055], ["Ga", 0.667, 0.6671, 0.055], ["Ga", 0.8336, 0.0005, 0.0548], ["Ga", 0.6666, 0.1674, 0.0553], ["Ga", 0.8334, 0.5006, 0.0546], ["Ga", 0.9991, 0.8332, 0.0546], ["Ga", 0.9987, 0.3332, 0.0549], ["N", 0.0, 0.5, 0.0686], ["N", 0.1667, 0.8333, 0.0686], ["N", 0.0, 0.0, 0.0686], ["N", 0.1667, 0.3333, 0.0686], ["N", 0.3333, 0.6667, 0.0686], ["N", 0.3333, 0.1667, 0.0686], ["N", 0.5, 0.5, 0.0686], ["N", 0.6667, 0.8333, 0.0686], ["N", 0.5, 0.0, 0.0686], ["N", 0.6667, 0.3333, 0.0686], ["N", 0.8333, 0.6667, 0.0686], ["N", 0.8333, 0.1667, 0.0686], ["Ga", 0.0, 0.5, 0.1101], ["Ga", 0.1667, 0.8333, 0.1101], ["Ga", 0.0, 0.0, 0.1101], ["Ga", 0.1667, 0.3333, 0.1101], ["Ga", 0.3333, 0.6667, 0.1101], ["Ga", 0.3333, 0.1667, 0.1101], ["Ga", 0.5, 0.5, 0.1101], ["Ga", 0.6667, 0.8333, 0.1101], ["Ga", 0.5, 0.0, 0.1101], ["Ga", 0.6667, 0.3333, 0.1101], ["Ga", 0.8333, 0.6667, 0.1101], ["Ga", 0.8333, 0.1667, 0.1101], ["N", 0.1667, 0.6667, 0.1236], ["N", 0.3333, 1.0, 0.1236], ["N", 0.1667, 0.1667, 0.1236], ["N", 0.3333, 0.5, 0.1236], ["N", 0.5, 0.8333, 0.1236], ["N", 0.5, 0.3333, 0.1236], ["N", 0.6667, 0.6667, 0.1236], ["N", 0.8333, 1.0, 0.1236], ["N", 0.6667, 0.1667, 0.1236], ["N", 0.8333, 0.5, 0.1236], ["N", 0.0, 0.8333, 0.1236], ["N", 1.0, 0.3333, 0.1236], ["Ga", 0.1667, 0.6667, 0.1651], ["Ga", 0.3333, 1.0, 0.1651], ["Ga", 0.1667, 0.1667, 0.1651], ["Ga", 0.3333, 0.5, 0.1651], ["Ga", 0.5, 0.8333, 0.1651], ["Ga", 0.5, 0.3333, 0.1651], ["Ga", 0.6667, 0.6667, 0.1651], ["Ga", 0.8333, 1.0, 0.1651], ["Ga", 0.6667, 0.1667, 0.1651], ["Ga", 0.8333, 0.5, 0.1651], ["Ga", 0.0, 0.8333, 0.1651], ["Ga", 1.0, 0.3333, 0.1651], ["N", 0.0, 0.5, 0.1787], ["N", 0.1667, 0.8333, 0.1787], ["N", 0.0, 0.0, 0.1787], ["N", 0.1667, 0.3333, 0.1787], ["N", 0.3333, 0.6667, 0.1787], ["N", 0.3333, 0.1667, 0.1787], ["N", 0.5, 0.5, 0.1787], ["N", 0.6667, 0.8333, 0.1787], ["N", 0.5, 0.0, 0.1787], ["N", 0.6667, 0.3333, 0.1787], ["N", 0.8333, 0.6667, 0.1787], ["N", 0.8333, 0.1667, 0.1787], ["Ga", 0.0, 0.5, 0.2202], ["Ga", 0.1667, 0.8333, 0.2202], ["Ga", 0.0, 0.0, 0.2202], ["Ga", 0.1667, 0.3333, 0.2202], ["Ga", 0.3333, 0.6667, 0.2202], ["Ga", 0.3333, 0.1667, 0.2202], ["Ga", 0.5, 0.5, 0.2202], ["Ga", 0.6667, 0.8333, 0.2202], ["Ga", 0.5, 0.0, 0.2202], ["Ga", 0.6667, 0.3333, 0.2202], ["Ga", 0.8333, 0.6667, 0.2202], ["Ga", 0.8333, 0.1667, 0.2202], ["N", 0.1667, 0.6667, 0.2337], ["N", 0.3333, 1.0, 0.2337], ["N", 0.1667, 0.1667, 0.2337], ["N", 0.3333, 0.5, 0.2337], ["N", 0.5, 0.8333, 0.2337], ["N", 0.5, 0.3333, 0.2337], ["N", 0.6667, 0.6667, 0.2337], ["N", 0.8333, 1.0, 0.2337], ["N", 0.6667, 0.1667, 0.2337], ["N", 0.8333, 0.5, 0.2337], ["N", 0.0, 0.8333, 0.2337], ["N", 1.0, 0.3333, 0.2337], ["H", 0.3333, 1.0, 0.2553], ["H", 0.1667, 0.1667, 0.2553], ["H", 0.3333, 0.5, 0.2553], ["H", 0.5, 0.8333, 0.2553], ["H", 0.6667, 0.6667, 0.2553], ["H", 0.6667, 0.1667, 0.2553], ["H", 0.8333, 0.5, 0.2553], ["H", 0.0, 0.8333, 0.2553], ["H", 1.0, 0.3333, 0.2553], ["O", 0.5139, 0.8014, 0.7624], ["O", 0.1757, 0.3331, 0.9636], ["O", 0.5172, 0.0915, 0.7658], ["O", 0.1991, 0.8364, 0.9636], ["O", 0.2476, 0.543, 0.7436], ["O", 0.1974, 0.198, 0.6831], ["O", 0.8545, 0.7595, 0.8506], ["Al", 0.9631, 0.8262, 0.7084], ["Al", 0.3641, 0.5627, 0.8928], ["O", 0.9804, 0.7468, 0.7415], ["Al", 0.3217, 0.4858, 0.9505], ["O", 0.3118, 0.4174, 0.9157], ["Al", 0.7921, 0.3185, 0.946], ["O", 0.0776, 0.7802, 0.8675], ["O", 0.7827, 0.2563, 0.7507], ["O", 0.0209, 0.0574, 0.6341], ["Al", 0.9814, 0.7386, 0.8285], ["O", 0.8457, 0.6991, 0.7986], ["O", 0.2133, 0.7342, 0.726], ["Al", 0.5699, 0.1412, 0.8009], ["Al", 0.2892, 0.9412, 0.8335], ["Al", 0.8161, 0.6595, 0.761], ["Al", 0.1772, 0.5166, 0.6515], ["Al", 0.2272, 0.1213, 0.7112], ["O", 0.7414, 0.8332, 0.6315], ["La", 0.6337, 0.8197, 0.7104], ["O", 0.6624, 0.3329, 0.8063], ["La", 0.5267, 0.0322, 0.876], ["O", 0.2324, 0.609, 0.895], ["O", 0.2031, 0.7152, 0.7794], ["O", 0.6203, 0.2893, 0.6351], ["O", 0.8068, 0.7599, 0.6891], ["O", 0.7746, 0.9994, 0.679], ["O", 0.1816, 0.8129, 0.6325], ["Al", 0.724, 0.9745, 0.8337], ["Al", 0.182, 0.9414, 0.8887], ["Al", 0.9101, 0.8351, 0.9394], ["Al", 0.1693, 0.5627, 0.7103], ["Al", 0.8102, 0.4184, 0.7362], ["O", 0.4664, 0.5043, 0.7252], ["O", 0.6261, 0.9606, 0.9136], ["O", 0.3548, 0.8375, 0.8455], ["La", 0.2628, 0.9743, 0.7672], ["O", 0.3193, 0.9574, 0.9126], ["O", 0.1324, 0.0919, 0.7808], ["Al", 0.8534, 0.439, 0.803], ["Al", 0.4055, 0.4965, 0.826], ["O", 0.5319, 0.6597, 0.9069], ["Al", 0.0019, 0.0661, 0.7564], ["O", 0.891, 0.3467, 0.8602], ["O", 0.2977, 0.6261, 0.9599], ["O", 0.492, 0.3853, 0.682], ["O", 0.5782, 0.5212, 0.6316], ["Al", 0.5562, 0.3652, 0.8315], ["Al", 0.5105, 0.3514, 0.6465], ["Al", 0.1772, 0.2072, 0.6479], ["O", 0.1336, 0.3448, 0.8353], ["O", 0.6059, 0.0178, 0.7138], ["O", 0.3228, 0.1332, 0.9599], ["O", 0.6116, 0.3239, 0.8631], ["La", 0.1671, 0.1725, 0.9294], ["O", 0.0416, 0.0042, 0.7247], ["O", 0.3541, 0.5638, 0.7973], ["O", 0.3856, 0.8804, 0.6785], ["Al", 0.895, 0.2207, 0.7692], ["O", 0.7032, 0.5018, 0.7405], ["Al", 0.0322, 0.6794, 0.6532], ["O", 0.4881, 0.9656, 0.6298], ["O", 0.3636, 0.2422, 0.7348], ["O", 0.3756, 0.5564, 0.8568], ["Al", 0.3416, 0.8222, 0.6445], ["O", 0.4784, 0.4997, 0.9633], ["Al", 0.7106, 0.6865, 0.6554], ["O", 0.6899, 0.8324, 0.8109], ["O", 0.3785, 0.3228, 0.8224], ["Al", 0.6593, 0.8313, 0.8987], ["Al", 0.3399, 0.9886, 0.9489], ["Al", 0.3381, 0.6754, 0.77], ["O", 0.6723, 0.8629, 0.9624], ["O", 0.7852, 0.1634, 0.9607], ["O", 0.1695, 0.3572, 0.6346], ["O", 0.6383, 0.2884, 0.7142], ["O", 0.0694, 0.8055, 0.6832], ["O", 0.6414, 0.0695, 0.8242], ["Al", 0.6153, 0.1432, 0.7355], ["Al", 0.5379, 0.3842, 0.7202], ["O", 0.9567, 0.4622, 0.9586], ["La", 0.6327, 0.104, 0.6681], ["O", 0.1151, 0.0618, 0.8877], ["O", 0.9605, 0.5706, 0.8269], ["O", 0.8291, 0.5576, 0.8941], ["O", 0.322, 0.6603, 0.6323], ["Al", 0.7793, 0.3862, 0.8795], ["O", 0.3376, 0.2298, 0.6321], ["O", 0.8994, 0.5249, 0.7699], ["O", 0.9082, 0.3105, 0.8014], ["O", 0.2798, 0.9991, 0.7154], ["O", 0.4959, 1.0, 0.9624], ["O", 0.6678, 0.3564, 0.9613], ["O", 0.9033, 0.0927, 0.8357], ["O", 0.0239, 0.5178, 0.6333], ["O", 0.7398, 0.289, 0.911], ["Al", 0.9515, 0.2704, 0.8361], ["O", 0.0463, 0.245, 0.7526], ["O", 0.2536, 0.4926, 0.6855], ["O", 0.9913, 0.9894, 0.9592], ["O", 0.866, 0.6664, 0.6385], ["O", 0.8237, 0.6801, 0.9596], ["O", 0.7495, 0.7741, 0.7528], ["O", 0.5493, 0.6575, 0.6737], ["Al", 0.6456, 0.9934, 0.9492], ["La", 0.288, 0.373, 0.7616], ["Al", 0.6827, 0.8566, 0.7743], ["Al", 0.2374, 0.8443, 0.6977], ["Al", 0.8456, 0.0059, 0.6465], ["La", 0.1474, 0.1335, 0.8351], ["O", 0.6518, 0.8916, 0.8651], ["O", 0.3099, 0.0457, 0.8626], ["Al", 0.911, 0.739, 0.8854], ["La", 0.1204, 0.6552, 0.9296], ["O", 0.5902, 0.5441, 0.828], ["O", 0.8085, 0.1306, 0.6316], ["La", 0.6371, 0.521, 0.9285], ["O", 0.0338, 0.8227, 0.9166], ["O", 0.1395, 0.6262, 0.6755], ["O", 0.3966, 0.0777, 0.8108], ["O", 0.1307, 0.8862, 0.8156], ["Al", 0.4201, 0.5026, 0.6895], ["Al", 0.0672, 0.643, 0.7509], ["O", 0.8027, 0.8007, 0.9081], ["Al", 0.732, 0.7087, 0.8233], ["O", 0.9884, 0.4973, 0.7236], ["O", 0.828, 0.0328, 0.7689], ["La", 0.1877, 0.602, 0.8444]]}, "definitions": "The barrier for holes is the channel's valence edge less the insulator's, and that for electrons is the insulator's conduction edge less the channel's. By our own rule, the glass's valence edge passes over one filled level for every 20 anions, which in oxides usually puts it 0.2 to 0.7 eV under the highest, and with nitrogen can put it further. Its conduction edge passes over up to as many empty levels that are spread over fewer than ten atoms.", "run_times": ["r²SCAN and HSE06 on the channel's crystal (4 atoms): 11 s on 16 vCPUs (Intel Xeon).", "melt, quench and vibrations of the glass with PET-MAD, 6 runs (115 atoms): 1,783 to 2,730 s each on 4 vCPUs (AMD EPYC).", "r²SCAN relaxation of the glass in the DFT code, 6 runs (115 atoms): 101 to 402 s each on 16 vCPUs (AMD EPYC, Intel Xeon).", "levels of the glass in the DFT code, once with HSE06 and twice with dielectric-dependent PBE0, 6 runs (115 atoms): 206 to 384 s each on 16 vCPUs (AMD EPYC, Intel Xeon).", "melt and quench of the insulator on the channel with PET-MAD, 10 runs (302 atoms): 1,534 to 2,166 s each on 16 vCPUs (AMD EPYC, Intel Xeon).", "r²SCAN relaxation of the stack in the DFT code, 10 runs (392 atoms): 335 to 728 s each on 16 vCPUs (AMD EPYC, Intel Xeon)."]}